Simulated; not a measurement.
{"formula": "BaAgAuSe2", "space_group": "Cmme", "property": "Seebeck coefficient against doping and temperature", "of": {"carriers": "electrons"}, "method": {"name": "Boltzmann equation at a constant relaxation time, on HSE06's bands with spin–orbit coupling, as our own script fitted them to its levels and r²SCAN's", "program": "The DFT code and BoltzTraP2 26.3.1", "known_error": "In our tests on 16 doped crystals with gaps under 1 eV in r²SCAN, it missed 66 measured coefficients by 20 μV/K in the median, and nine in ten by under 70."}, "notes": ["Each mass is that of one parabolic band with as many electrons and the same conductivity or Seebeck coefficient.", "The values without an axis are for grains of all orientations side by side.", "While one sign of carrier conducts, the coefficient depends on how the relaxation time changes with energy, and not on its length. The second set of values has scattering in proportion to the density of states, which in doped crystals missed measurements by more, nearly always falling short, and sometimes had the wrong sign.", "Doping only moves the Fermi level in the static crystal's bands, which is crude at 10²¹ per cm³. Phonon drag and polarons are left out, and whether the crystal can be so doped or so heated isn't calculated.", "The remaining notes are on the crystal's structure and ground state.", "r²SCAN+rVV10 puts Cu's and Ag's filled d levels too high, so such a compound's gap is typically 0.6 to 1.1 eV too narrow, and can close."], "values": {"net_doping_per_cm3": [1e+18, 1e+19, 1e+20, 1e+21], "seebeck_coefficient_microvolt_per_K": {"300 K": [-491, -296, -122, -46], "600 K": [-594, -398, -213, -84], "900 K": [-660, -464, -272, -114]}, "seebeck_coefficient_with_scattering_by_density_of_states_microvolt_per_K": {"300 K": [-448, -254, -80, -26], "600 K": [-528, -331, -142, -42], "900 K": [-579, -386, -194, -61]}, "seebeck_coefficient_by_axis_microvolt_per_K": {"a": {"300 K": [-496, -300, -122, -48], "600 K": [-597, -400, -214, -94], "900 K": [-664, -470, -280, -129]}, "b": {"300 K": [-494, -298, -123, -43], "600 K": [-594, -397, -211, -78], "900 K": [-657, -460, -268, -105]}, "c": {"300 K": [-482, -287, -118, -53], "600 K": [-593, -396, -215, -93], "900 K": [-666, -469, -280, -123]}}, "conductivity_over_relaxation_time_1e18_per_ohm_m_s": {"300 K": [0.082, 0.81, 7.8, 61], "600 K": [0.075, 0.75, 7.2, 60], "900 K": [0.068, 0.68, 6.6, 57]}, "conductivity_over_relaxation_time_by_axis_1e18_per_ohm_m_s": {"a": {"300 K": [0.036, 0.36, 3.5, 27], "600 K": [0.034, 0.34, 3.3, 28], "900 K": [0.031, 0.31, 3.1, 28]}, "b": {"300 K": [0.15, 1.5, 14, 110], "600 K": [0.14, 1.4, 13, 110], "900 K": [0.12, 1.2, 12, 99]}, "c": {"300 K": [0.062, 0.61, 5.5, 46], "600 K": [0.054, 0.54, 5.1, 46], "900 K": [0.05, 0.5, 4.8, 44]}}, "undoped_seebeck_coefficient_microvolt_per_K": {"600 K": -35, "900 K": -43}, "undoped_seebeck_coefficient_with_scattering_by_density_of_states_microvolt_per_K": {"600 K": 664, "900 K": 474}, "undoped_seebeck_coefficient_by_axis_microvolt_per_K": {"a": {"600 K": 680, "900 K": 474}, "b": {"600 K": -360, "900 K": -291}, "c": {"600 K": -626, "900 K": -463}}, "undoped_conductivity_over_relaxation_time_1e18_per_ohm_m_s": {"600 K": 3.2e-05, "900 K": 0.0034}, "undoped_conductivity_over_relaxation_time_by_axis_1e18_per_ohm_m_s": {"a": {"600 K": 3.4e-05, "900 K": 0.0036}, "b": {"600 K": 4.6e-05, "900 K": 0.0048}, "c": {"600 K": 1.5e-05, "900 K": 0.0017}}, "undoped_carriers_of_each_sign_per_cm3": {"600 K": 210000000000000.0, "900 K": 2.4e+16}, "fermi_level_above_the_conduction_band_bottom_eV": {"300 K": [-0.08, -0.02, 0.07, 0.27], "600 K": [-0.23, -0.1, 0.03, 0.26], "900 K": [-0.39, -0.22, -0.02, 0.24]}, "conductivity_mass_in_electron_masses": {"300 K": [0.34, 0.35, 0.36, 0.46], "600 K": [0.38, 0.38, 0.39, 0.47], "900 K": [0.41, 0.41, 0.42, 0.5]}, "seebeck_mass_in_electron_masses": {"300 K": [0.98, 0.98, 0.99, 1.6], "600 K": [1.1, 1.1, 1.2, 1.5], "900 K": [1.2, 1.2, 1.3, 1.4]}, "highest_power_factor_over_relaxation_time_1e10_W_per_m_K2_s": {"300 K": 15, "600 K": 45, "900 K": 77}, "doping_at_that_power_factor_per_cm3": {"300 K": 6e+20, "600 K": 6e+20, "900 K": 7e+20}, "seebeck_coefficient_at_that_power_factor_microvolt_per_K": {"300 K": -59, "600 K": -108, "900 K": -140}, "with_a_coefficient_of_at_least_100_microvolt_per_K": {"highest_power_factor_over_relaxation_time_1e10_W_per_m_K2_s": {"300 K": 12}, "doping_at_that_power_factor_per_cm3": {"300 K": 8e+19}, "seebeck_coefficient_at_that_power_factor_microvolt_per_K": {"300 K": -136}}, "gap_of_these_bands_eV": 1.26}, "structure": {"cell": {"a": 6.044, "b": 14.517, "c": 5.725}, "sites": [["Ag", "4a", 0.25, 0, 0], ["Ba", "4g", 0, 0.25, 0.2568], ["Au", "4d", 0, 0, 0.5], ["Se", "8m", 0, 0.134, 0.7598]], "relaxed_in": "r²SCAN+rVV10", "starting_structure": "a calculated one from the Alexandria database"}, "ground_state": {"method": "r²SCAN+rVV10", "program": "dft", "energy_above_hull_meV_per_atom": 20, "magnetic_order": "none"}, "notes_on_the_results": {"notes": ["The bands are r²SCAN's, corrected by a fit to HSE06's own levels at 38 k-points. Near the edges the fit misses a point that is left out of it by about 2 meV, on average.", "The bands have a gap of 1.26 eV, against a gap of 0.88 eV in r²SCAN with spin–orbit coupling.", "Within 0.3 eV of their bottom, the conduction bands have minima at a point near k = (0.58, 0, 0.42) (4 valleys), at the zone-boundary point k = (0, 0, 0.5) (one valley, 0.12 eV higher) and at the zone-boundary point k = (0, 1, 0) (one valley, 0.15 eV higher). Here k is in the reciprocal axes of the conventional cell. Valleys with a barrier of under 15 meV between them count as one. Where two bands cross, the interpolation can make the crossing look like a valley.", "The sums count the calculated bands' states within 1.2 eV of the band edges, with BoltzTraP2's limit on the Fermi function's argument (fd._FD_XMAX) set to 60. For the second set, our script finds the mean squared velocity at each energy in bins of 0.005 meV, on up to eight randomly shifted k-meshes.", "BoltzTraP2 interpolated the bands from 432 k-points that symmetry leaves distinct, and misses further points near the edges by about 1 meV. As a check, the sums were repeated with those further points in the interpolation, with other random shifts. That changes the given tables of Seebeck coefficients and conductivities by 1% or less, with a coefficient's size taken as at least 86 μV/K and at most 500.", "The undoped values hang on the gap, and the coefficient above all on the assumption that electrons and holes have the same relaxation time. At 600 and 900 K the two sets disagree even in its sign, so the bands alone don't settle it. At 600 and 900 K they hold only for a perfect crystal, since a real one's defects can outnumber so few carriers. At 300 K so few carriers cross the gap that they aren't given.", "The highest power factor is sought among the dopings of 10¹⁷ to 10²¹ per cm³ that give the coefficient the carriers' own sign, and leave the Fermi level within 0.5 eV of the gap. At 300 K its coefficient is under 100 μV/K in size, so the carriers' own conduction of heat would leave a poor thermoelectric."]}, "run_times": {"this_property": ["r²SCAN single point, 2 runs (10 atoms): 10 s (36 k-points) and 19 s (160 k-points) on 4 vCPUs (AMD EPYC).", "r²SCAN single point with band energies (10 atoms, 90 k-points, bands at 106 k-points): 21 s on 16 vCPUs (AMD EPYC).", "r²SCAN single point with band energies, 2 runs (10 atoms, 90 k-points): 17 s (bands at 17 k-points) and 21 s (bands at 30 k-points) on 4 vCPUs (AMD EPYC).", "r²SCAN+SOC single point with band energies, 11 runs (10 atoms, 80 k-points): from 17 s (bands at 4 k-points) to 96 s (bands at 73 k-points) on 16 vCPUs (Intel Xeon), summing to 8.3 min.", "Gaussian-process model of a hybrid's correction to the bands, 3 runs: 1 s each on 4 vCPUs (AMD EPYC), summing to 3 s.", "HSE06+SOC single point with band energies, 4 runs (10 atoms, 3×3×3 k-mesh, light settings): from 1.8 min (bands at 9 k-points) to 2.4 min (bands at 6 k-points) on 32 vCPUs (Intel Xeon), summing to 8.3 min.", "BoltzTraP2, band interpolation and Boltzmann transport, 2 runs (10 atoms, 5 bands): 22 s (432 irreducible k-points) and 24 s (468 irreducible k-points) on 4 vCPUs (AMD EPYC).", "BoltzTraP2, band interpolation and search for valleys (10 atoms, 5 bands, 432 irreducible k-points): 11 s on 4 vCPUs (AMD EPYC).", "Together these used 6.9 vCPU-hours."]}}